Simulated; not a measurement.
{"formula": "Cs2NaErF6", "space_group": "Fm-3m", "property": "relaxed structure and formation energy", "method": {"name": "r²SCAN", "program": "our DFT code", "known_error": "On compounds of trivalent lanthanides with 4f in the core in our tests, it missed measured volumes by 1.5% and five formation enthalpies by 0.1 eV per atom on average. Its competing phases and elements may have used one too. Put on one zero, their energies agreed within 0.13 meV per atom in nine of ten, but about one magnetic run in fifty ended in another state."}, "notes": ["A learned potential took the relaxation's first steps, and DFT finished it. No distortion of lower symmetry was looked for, except any that an order of spins or orbitals brings, so the crystal may be unstable against one.", "The hull is built from a list of measured and predicted phases of these elements, in the same method. Most of those were relaxed by a learned potential and then loosely by DFT, which in a few left the potential's cell as it was.", "Our list of phases has no other structure of this formula, so none was compared.", "Er is calculated as trivalent, with its 4f electrons held in the core, so their moment and levels are left out. Its PAW file is pslibrary's, regenerated with an added f projector that was set by agreement with VASP.", "The gap in r²SCAN is usually too narrow, but the 4f levels that are left out, above all Pr's and Tb's, can really lie inside a wide gap, and make the real one narrower still."], "values": {"formation_energy_eV_per_atom": -3.63, "energy_above_hull_meV_per_atom": 0, "band_gap_eV": 8.1, "gap_is_direct": true, "least_direct_gap_eV": 8.1, "density_g_per_cm3": 5.22, "volume_Å3_per_atom": 18.14, "magnetic_order_without_4f_moments": "none", "dimensions_of_bonding": 3, "is_polar": false, "nearest_neighbours_Å": {"Er–F": 2.15, "Na–F": 2.34, "Cs–F": 3.18}, "neighbours": {"Cs": "12 F at 3.18 Å [CsF₁₂ cuboctahedron]", "Na": "6 F at 2.34 Å [NaF₆ octahedron]", "Er": "6 F at 2.15 Å [ErF₆ octahedron]", "F": "1 Er at 2.15 Å, 1 Na at 2.34 Å and 4 Cs at 3.18 Å"}, "shortest_distances_of_other_pairs_Å": {"Cs–Na": 3.89, "Cs–Er": 3.89}, "lowest_mixture_of_other_formulas": [{"formula": "Cs3ErF6", "space_group": "C2/m", "share_of_atoms": 0.667, "formation_energy_eV_per_atom": -3.591, "structure_is_from": "Alexandria"}, {"formula": "NaErF4", "space_group": "P3", "share_of_atoms": 0.2, "formation_energy_eV_per_atom": -4.05, "structure_is_by_analogy": true}, {"formula": "NaF", "space_group": "Fm-3m", "share_of_atoms": 0.133, "formation_energy_eV_per_atom": -2.951, "structure_is_from": "the Materials Project"}], "energy_above_that_mixture_meV_per_atom": -33}, "structure": {"cell": {"a": 8.986}, "sites": [["Cs", "8c", 0.25, 0.25, 0.25], ["Na", "4a", 0, 0, 0], ["Er", "4b", 0.5, 0.5, 0.5], ["F", "24e", 0.2608, 0, 0]], "relaxed_in": "r²SCAN", "before_relaxation": {"source": "a calculated one from the Materials Project", "space_group": "Fm-3m", "cell": {"a": 9.16}, "sites": [["Cs", "8c", 0.25, 0.25, 0.25], ["Na", "4a", 0, 0, 0], ["Er", "4b", 0.5, 0.5, 0.5], ["F", "24e", 0.2627, 0, 0]]}}, "notes_on_the_results": {"notes": ["The formation energy is relative to bcc Cs, bcc Na, hcp Er (with weak ferromagnetic 5d moments in r²SCAN; another order or stacking of that metal may lie slightly lower) and F₂ molecules.", "The relaxed crystal is itself among the listed phases, one from the Materials Project, and the Materials Project or the COD lists a sample in its space group.", "Formation energies here have false steps from one lanthanide to the next. The energy above the hull mostly cancels these steps. These calculations overstate the lanthanides' contraction. In our r²SCAN tests against measured cells, insulators' volumes were typically 2% too large with Pr or Nd and 1 to 2% too small with Dy to Tm, against 0.5% too large with Y, La or Lu.", "No moments survive from a start with parallel spins.", "The band gap is direct, at Γ."]}, "run_times": {"relaxation_and_ground_state": ["The learned potential PET-OMat, first guess at the structure, which DFT may not use (10 atoms): 8 s on 4 vCPUs (Intel Xeon).", "Our DFT code, r²SCAN single point, 2 runs (10 atoms): 5 s (6×6×6 k-mesh) and 9 s (4×4×4 k-mesh, spin-polarised) on 4 vCPUs (AMD EPYC).", "Our DFT code, r²SCAN relaxation (10 atoms, 4×4×4 k-mesh, 5 steps): 6 s on 4 vCPUs (AMD EPYC).", "Our DFT code, r²SCAN single point with band energies, 2 runs (10 atoms, 4×4×4 k-mesh): 5 s (bands at 2 k-points) and 9 s (bands at 32 k-points) on 4 vCPUs (AMD EPYC).", "Together these used 2.8 vCPU-minutes."]}}